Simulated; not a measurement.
{"formula": "Na5Nd4Si4O16F", "space_group": "I-4", "property": "point defect", "of": {"defect": "F on O's site", "site": ["O", "8g", 0.2021, 0.7697, 0.0532]}, "method": {"name": "r²SCAN supercell at one k-point, searched from several starting structures in PBEsol, corrected for its size, and set against HSE06's band edges", "program": "VASP 6.6.1, with our DFT code for the band edges and the permittivity, and pydefect 0.10.1 for the correction"}, "notes": ["Aligned by the mean electrostatic potential, HSE06's valence-band top lies 0.79 eV below r²SCAN's, and its conduction-band bottom 0.16 eV above r²SCAN's, whose gap is 5.38 eV with the supercell's settings. The 4f electrons of Nd are held in the core, so any band edge, level or trapping that they would bring is left out. Unless it is said below, a deep level stays put while those edges move, so its depth changes by that edge's shift.", "The remaining notes are on the crystal's structure and ground state.", "Nd is calculated as trivalent, with its 4f electrons held in the core, so their moment and levels are left out. Its PAW file is pslibrary's, regenerated with an added f projector that was set by agreement with VASP.", "The gap in r²SCAN is usually too narrow, but the 4f levels that are left out, above all Pr's and Tb's, can really lie inside a wide gap, and make the real one narrower still."], "caution": "Some of these results are doubtful; see the notes after them.", "structure": {"cell": {"a": 11.922, "c": 5.483}, "sites": [["Na", "2a", 0, 0, 0], ["Na", "8g", 0.0887, 0.3944, 0.4849], ["Nd", "8g", 0.1171, 0.8159, 0.4788], ["Si", "8g", 0.1016, 0.2476, 0.9905], ["O", "8g", 0.0362, 0.2155, 0.7396], ["O", "8g", 0.0464, 0.184, 0.2231], ["O", "8g", 0.106, 0.3835, 0.0293], ["O", "8g", 0.2021, 0.7697, 0.0532], ["F", "2b", 0, 0, 0.5]], "relaxed_in": "r²SCAN", "starting_structure": "a calculated one from the Materials Project"}, "values": {"host_band_gap_eV": 6.32, "stable_charges": [1, -1], "transition_levels": [{"charges": "+1/-1", "above_valence_band_eV": 5.08, "below_conduction_band_eV": 1.24}], "formation_energy_with_fermi_level_at_valence_band_top_eV": {"+1": -3.21, "0": 2.03, "-1": 6.95}, "formation_energy_with_fermi_level_in_mid_gap_eV": -0.05, "growth_for_these_energies": {"favours_the_defect": "most", "chemical_potentials_from_elements_at_0_K_eV": {"F": -5.07, "O": -4.58}, "in_equilibrium_with": ["elemental Si", "solid NaF from the Materials Project", "solid Nd₂Si₂O₇ from the Materials Project", "solid NaNd₉Si₆O₂₆ from the Materials Project"]}, "opposite_growth": {"chemical_potentials_from_elements_at_0_K_eV": {"F": -4.04, "O": -1.1}, "in_equilibrium_with": ["O₂ gas at 1000 K and 1 bar", "solid NaNdSiO₄ from the Materials Project", "solid Nd₂O₃ from the Materials Project", "solid Na₄SiO₄ from the Materials Project"], "adds_to_formation_energy_eV": 2.45}, "capture_of_a_carrier": {"charge_before": -1, "captures": "hole", "zero_phonon_line_eV": 4.92, "relaxation_energy_eV": 1.49, "mean_phonon_energy_meV": 73, "huang_rhys_factor": 20.3, "classical_barrier_to_nonradiative_capture_eV": 1.98, "emission_peak_if_radiative_eV": 3.43, "emission_width_at_300_K_eV": 0.82}}, "ground_state": {"method": "r²SCAN", "program": "our DFT code", "energy_above_hull_meV_per_atom": 0, "magnetic_order_without_4f_moments": "none"}, "notes_on_the_results": {"notes": ["Charges from +1 to −1 were calculated, in a supercell of 90 atoms whose images lie 11.8 Å apart. There, at one mean-value k-point, away from Γ, VASP relaxed 13 defect structures with PBEsol, and then, with r²SCAN, the best at each charge that the defect held. A relaxation stops, often at its first step in the second functional, once it is predicted to gain under 4 meV more in the first or 8 meV in the second, and that gain is counted. One that runs out of steps may have up to 50 meV left. The size correction (after Kumagai and Oba) uses a static permittivity of 10.3 to 16.3 by axis. Of three sites it is on the one that is lowest at a charge of +1, by 0.13 and 0.30 eV in PBEsol. Its other charges were started only there, and on another site its levels may differ. Of the four sites that O has, only three were calculated.", "The level (+1/−1) takes more than one electron at once (negative U), and there the charge 0 lies 0.16 eV higher.", "At a charge of +1, it has 1 Si at 1.73 Å, 1 Nd at 2.55 Å and 1 Na at 2.64 Å, where O had 1 Si at 1.65 Å, 1 Nd at 2.42 Å and 1 Na at 2.45 Å. At a charge of −1, it has 1 Na at 2.15 Å and 2 Nd at 2.40 to 2.49 Å, where O had 1 Si at 1.65 Å, 2 Nd at 2.42 to 2.60 Å and 1 Na at 2.45 Å (of which 1 Si is now 3.17 Å away), and lies 0.5 Å off the site, and one Si atom has moved 1.0 Å away from the defect's site.", "At a charge of −1 the defect can capture a hole from the valence-band top, which frees 4.92 eV. The atoms then move, by 3.3 amu^½ Å in mass-weighted distance, and give 1.49 eV to phonons, so the emission peaks at 3.43 eV. Of that relaxation, 0.40 eV is the correction for the cell's size, mostly for the ions' polarisation beyond it. The motion and its forces are only those within the cell. By the forces that set off that motion, the phonons' mean energy is 73 meV, and so the Huang–Rhys factor is 20. That makes the band 0.78 eV wide at half its height in the cold, and 0.82 eV at 300 K. The two states' parabolas cross 2.0 eV up, which is the classical barrier to capture without light. Any error in HSE06's gap passes into these energies. This capture is at the level (0/−1), 4.92 eV above the valence-band top and 1.40 eV below the conduction-band bottom. That isn't among the levels above, since the state at a charge of 0 misses being stable by 0.16 eV where it comes nearest. In that state, with one unpaired electron and 56% of the atoms' spin on one Si and one O, it has 1 Na at 2.22 Å and 2 Nd at 2.39 to 2.52 Å, where O had 1 Si at 1.65 Å, 2 Nd at 2.42 to 2.60 Å and 1 Na at 2.45 Å (of which 1 Si is now 2.87 Å away), and lies 0.4 Å off the site, and one Si atom has moved 0.8 Å away from the defect's site. Stiff modes rule the phonons' mean energy, so the Huang–Rhys factor is a lower bound. The hole is taken from its band's edge, though by this method it first traps itself in this crystal, by 1.01 eV, which would lower the zero-phonon line by as much. In our tests in GaN, this method's emission peaks were 0.15 to 0.9 eV too low.", "F₂ and O₂ are taken as no richer than at 1000 K and 1 bar, and all else is at 0 K. With the Fermi level less than 3.21 eV above the valence-band top its energy is below zero, so it would form until it had pushed the Fermi level back.", "Only the nearest neighbours are listed, so longer bonds may be left out. HSE06 often makes so wide a gap too narrow, by a few tenths of an eV or, in the widest, by over 2 eV, so levels may lie further from one edge or both than is given, and one just inside the true gap may be missed. The edges' error also passes into the formation energies of charged states, and of those with a shallow or localised carrier."], "on_the_method": {"known_error": "This sort of defect wasn't checked systematically, but donors' levels deeper than 0.1 eV were 0.4 eV from measured ones on average, and anion vacancies' 0.6 eV; formation energies were 0.5 eV off for Schottky and Frenkel pairs, nearly all in halides, and a like calculation of neutral oxygen vacancies was 0.8 eV off."}}, "run_times": {"this_property": ["Our DFT code, r²SCAN single point (30 atoms, 24 k-points): 17 s on 4 vCPUs (AMD EPYC).", "Our DFT code, HSE06 single point with band energies (30 atoms, 24 k-points, bands at 1 k-point): 2.0 min on 16 vCPUs (AMD EPYC).", "Our DFT code, r²SCAN single point with band energies (30 atoms, 81 k-points, bands at 4 k-points): 13 s on 16 vCPUs (AMD EPYC).", "Our DFT code, r²SCAN DFPT Γ-point phonons, permittivity and Born charges with their ground state (30 atoms, 24 k-points): 16 min on 16 vCPUs (AMD EPYC).", "pydefect, finite-size charge corrections, 13 runs: 2 to 3 s each on 4 vCPUs (AMD EPYC), summing to 30 s.", "Its runs, timed or not, include those on the perfect crystal, and any on an element, but not those behind its hull of competing phases."]}}